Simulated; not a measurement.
{"material": "amorphous Ge₀.₉In₀.₁O₁.₉₅ on InGaP₂", "family": "amorphous insulators on silicon, germanium and other cubic channels", "design": {"channel": "InGaP2", "host": "Ge", "guest": "In", "share": 0.1, "nitrogen": 0}, "what": "one cell of amorphous Ge₀.₉In₀.₁O₁.₉₅", "formula": "In4Ge35O76", "method": "Quenched from the melt with the learned potential PET-MAD, which also gave the vibrations, and relaxed with its cell in r²SCAN (our DFT code). The gap with vibrations is from one snapshot, so its difference from the gap at rest is noisy. A gap is at Γ. It passes over one filled level for every 20 anions, and up to as many empty ones that are spread over fewer than ten atoms. The optical permittivity is from r²SCAN in VASP.", "check_against_measurements": {"summary": "This method failed its check, against internal photoemission from one group on 12 channels and photoemission from seven groups on silicon. Between channels, a change in the insulator's conduction edge over the channel's valence edge was 0.68 eV off (root mean square), where 0.5 was allowed and predicting no change gives 0.70. A change of insulator was 0.69 eV off for electrons, against 0.64, and 0.87 for holes, against 0.92. Without silica, both were about twice as far off as predicting no change. Against internal photoemission, the conduction edges of insulators other than silica lay 0.5 eV too low on silicon, on average, and 0.5 eV too high on germanium. Barriers for holes were 0.7 eV too high on average, and Al₂O₃'s and HfO₂'s on silicon 0.9 to 2.3 eV too high. Nine of the alloy channels weren't compared, SiGe among them. The channel's gap, which the barrier for electrons subtracts, is unchecked, as are the density, the permittivity and the bonds.", "properties": {}}, "caveats": ["By our own rule, a cell is partly crystallised if its cations' strongest Bragg peak is over half a perfect crystal's. Glassy ones have 0.15 to 0.4 of it, and some lie between.", "The hybrid's gaps of these glasses can miss those of real films by about 2 eV either way. Silica's is 9.9 eV against a measured 8.9 (Afanas'ev and Stesmans, 2000)."], "quench_ps": 13.8, "partly_crystallised": false, "density_g_cm3": 3.632, "optical_permittivity_zz": 2.554, "gap_ev": {"r2scan": 3.258, "hse06": 4.415, "dielectric_dependent_pbe0": 6.636, "dielectric_dependent_pbe0_with_vibrations": 6.273}, "cations": {"Ge": {"anions_around": 4.057, "median_bond_angstrom": 1.749}, "In": {"anions_around": 4.5, "median_bond_angstrom": 2.099}}, "largest_force_left_ev_angstrom": 0.043, "structure_from_learned_potential": {"lattice_angstrom": [[12.468, 0.0, 0.0], [0.0, 12.468, 0.0], [0.0, 0.0, 12.468]], "sites_fractional": [["In", 0.6157, 0.1734, 0.2299], ["Ge", 0.7854, 0.63, 0.9979], ["Ge", 0.8611, 0.2087, 0.8315], ["Ge", 0.2347, 0.7219, 0.7942], ["Ge", 0.9838, 0.8853, 0.9565], ["O", 0.1314, 0.5635, 0.0556], ["O", 0.875, 0.0099, 0.6578], ["O", 0.5154, 0.4174, 0.1227], ["Ge", 0.1359, 0.0864, 0.498], ["O", 0.2008, 0.1864, 0.4206], ["O", 0.4382, 0.8539, 0.0673], ["O", 0.2022, 0.384, 0.7478], ["Ge", 0.6401, 0.4727, 0.1445], ["O", 0.6451, 0.9675, 0.0082], ["O", 0.9971, 0.5632, 0.8486], ["O", 0.6627, 0.5155, 0.2749], ["O", 0.7546, 0.3754, 0.1458], ["O", 0.8816, 0.5524, 0.3374], ["O", 0.0522, 0.7644, 0.9724], ["Ge", 0.9245, 0.9621, 0.5341], ["O", 0.6144, 0.8732, 0.2064], ["Ge", 0.3736, 0.9116, 0.7755], ["Ge", 0.0183, 0.2341, 0.1281], ["Ge", 0.7864, 0.2704, 0.0578], ["O", 0.5725, 0.9483, 0.5998], ["O", 0.2084, 0.1519, 0.8386], ["In", 0.7837, 0.0256, 0.0779], ["O", 0.3642, 0.6555, 0.0032], ["O", 0.4056, 0.4749, 0.3151], ["Ge", 0.034, 0.6225, 0.9725], ["O", 0.7084, 0.6029, 0.4824], ["Ge", 0.3244, 0.3908, 0.8101], ["Ge", 0.7485, 0.028, 0.3838], ["O", 0.1901, 0.9612, 0.4655], ["O", 0.1089, 0.1884, 0.0321], ["O", 0.3512, 0.7035, 0.2281], ["O", 0.6972, 0.9228, 0.7852], ["Ge", 0.8571, 0.3617, 0.6354], ["O", 0.8242, 0.4716, 0.7174], ["In", 0.1089, 0.2687, 0.6895], ["O", 0.8264, 0.0777, 0.8716], ["Ge", 0.6654, 0.7473, 0.1771], ["O", 0.5664, 0.7771, 0.4454], ["Ge", 0.3448, 0.1519, 0.874], ["Ge", 0.0938, 0.1219, 0.9115], ["O", 0.2782, 0.0944, 0.2217], ["O", 0.0783, 0.9853, 0.9184], ["O", 0.4932, 0.8396, 0.7841], ["O", 0.7798, 0.137, 0.4655], ["Ge", 0.4262, 0.7191, 0.1092], ["Ge", 0.3965, 0.3841, 0.2042], ["O", 0.1215, 0.7607, 0.7208], ["O", 0.6549, 0.7394, 0.6545], ["O", 0.7517, 0.0625, 0.2463], ["O", 0.4989, 0.0529, 0.1646], ["O", 0.0802, 0.6417, 0.5272], ["Ge", 0.3144, 0.5731, 0.2661], ["O", 0.9918, 0.3491, 0.6115], ["O", 0.3563, 0.159, 0.0133], ["O", 0.2032, 0.5887, 0.3481], ["O", 0.3418, 0.6887, 0.7085], ["O", 0.8127, 0.2467, 0.7095], ["O", 0.2825, 0.5372, 0.5523], ["O", 0.7423, 0.7225, 0.2891], ["O", 0.3958, 0.2674, 0.817], ["O", 0.6821, 0.179, 0.0729], ["O", 0.6088, 0.0055, 0.3882], ["O", 0.4995, 0.5928, 0.5681], ["Ge", 0.5403, 0.9135, 0.4676], ["Ge", 0.6049, 0.678, 0.5384], ["Ge", 0.0275, 0.7301, 0.6224], ["O", 0.9066, 0.8668, 0.8395], ["O", 0.0715, 0.1914, 0.2483], ["O", 0.407, 0.937, 0.4366], ["O", 0.7855, 0.6446, 0.8593], ["O", 0.1525, 0.1266, 0.6283], ["O", 0.8167, 0.3038, 0.9257], ["Ge", 0.8809, 0.5865, 0.7727], ["Ge", 0.2111, 0.6348, 0.4813], ["Ge", 0.2634, 0.5538, 0.9992], ["In", 0.9015, 0.4251, 0.2446], ["O", 0.9988, 0.0631, 0.4716], ["O", 0.7729, 0.3609, 0.5238], ["O", 0.2646, 0.3191, 0.2292], ["O", 0.001, 0.8484, 0.5541], ["O", 0.4545, 0.2451, 0.2069], ["O", 0.6861, 0.5347, 0.0278], ["O", 0.3098, 0.4987, 0.1414], ["O", 0.4072, 0.0358, 0.8321], ["O", 0.9076, 0.6775, 0.6695], ["O", 0.8904, 0.1762, 0.0942], ["O", 0.647, 0.2758, 0.3493], ["Ge", 0.7709, 0.2699, 0.4156], ["Ge", 0.2072, 0.2025, 0.2827], ["Ge", 0.7518, 0.5968, 0.3504], ["Ge", 0.3852, 0.1363, 0.145], ["O", 0.2831, 0.7552, 0.4887], ["O", 0.9127, 0.5982, 0.0489], ["O", 0.8218, 0.9245, 0.4434], ["O", 0.2008, 0.6168, 0.8776], ["O", 0.2796, 0.8422, 0.8527], ["O", 0.988, 0.3686, 0.1201], ["O", 0.8794, 0.291, 0.3321], ["Ge", 0.5482, 0.9349, 0.0985], ["Ge", 0.2992, 0.8915, 0.514], ["O", 0.7432, 0.7493, 0.0599], ["O", 0.9148, 0.9312, 0.0669], ["Ge", 0.6049, 0.8603, 0.7044], ["O", 0.005, 0.2003, 0.8275], ["Ge", 0.8276, 0.965, 0.7806], ["Ge", 0.3838, 0.5719, 0.6433], ["O", 0.3226, 0.9288, 0.6466], ["O", 0.4123, 0.4718, 0.7358], ["O", 0.3123, 0.4335, 0.9439], ["O", 0.5532, 0.6655, 0.1457]]}, "structure_after_r2scan": {"lattice_angstrom": [[12.524, -0.068, 0.02], [-0.068, 12.46, -0.05], [0.02, -0.05, 12.358]], "sites_fractional": [["In", 0.6136, 0.1727, 0.2311], ["Ge", 0.7831, 0.6286, 0.0001], ["Ge", 0.863, 0.2067, 0.8296], ["Ge", 0.2342, 0.7218, 0.7947], ["Ge", 0.9832, 0.8852, 0.9567], ["O", 0.1308, 0.567, 0.0584], ["O", 0.8739, 0.0085, 0.657], ["O", 0.5138, 0.4153, 0.123], ["Ge", 0.1375, 0.0815, 0.4981], ["O", 0.2014, 0.1838, 0.4224], ["O", 0.436, 0.8541, 0.069], ["O", 0.2051, 0.383, 0.7416], ["Ge", 0.6385, 0.4709, 0.1433], ["O", 0.6428, 0.9678, 0.0074], ["O", 0.9968, 0.5617, 0.8538], ["O", 0.6609, 0.5184, 0.2734], ["O", 0.7571, 0.381, 0.1409], ["O", 0.8803, 0.5576, 0.3364], ["O", 0.0468, 0.7634, 0.9778], ["Ge", 0.9245, 0.9597, 0.5329], ["O", 0.6131, 0.8751, 0.2081], ["Ge", 0.3731, 0.9116, 0.7769], ["Ge", 0.0174, 0.2349, 0.1303], ["Ge", 0.7856, 0.2713, 0.0566], ["O", 0.5715, 0.9485, 0.6033], ["O", 0.209, 0.1532, 0.8399], ["In", 0.7823, 0.0267, 0.0754], ["O", 0.3638, 0.6538, 0.0037], ["O", 0.404, 0.4744, 0.3169], ["Ge", 0.0295, 0.6219, 0.9795], ["O", 0.7063, 0.604, 0.4829], ["Ge", 0.3241, 0.3914, 0.8089], ["Ge", 0.7504, 0.0309, 0.3829], ["O", 0.1921, 0.9573, 0.4638], ["O", 0.1072, 0.1853, 0.0345], ["O", 0.352, 0.7024, 0.2312], ["O", 0.6981, 0.9211, 0.7881], ["Ge", 0.8614, 0.3591, 0.6335], ["O", 0.8288, 0.4662, 0.7206], ["In", 0.11, 0.2659, 0.6885], ["O", 0.8278, 0.0761, 0.8725], ["Ge", 0.6638, 0.7492, 0.1781], ["O", 0.5679, 0.7793, 0.4452], ["Ge", 0.3451, 0.1541, 0.874], ["Ge", 0.094, 0.1202, 0.9118], ["O", 0.2759, 0.0918, 0.2217], ["O", 0.0792, 0.9831, 0.9155], ["O", 0.4922, 0.8412, 0.7886], ["O", 0.7886, 0.1425, 0.4594], ["Ge", 0.4249, 0.7192, 0.1104], ["Ge", 0.3945, 0.3828, 0.205], ["O", 0.1198, 0.7618, 0.7248], ["O", 0.652, 0.7393, 0.6569], ["O", 0.7501, 0.0623, 0.244], ["O", 0.4971, 0.0531, 0.1652], ["O", 0.0814, 0.6418, 0.5287], ["Ge", 0.314, 0.5716, 0.267], ["O", 0.9957, 0.3475, 0.6095], ["O", 0.357, 0.1628, 0.0146], ["O", 0.2013, 0.5868, 0.3475], ["O", 0.339, 0.6921, 0.7046], ["O", 0.8172, 0.2422, 0.7052], ["O", 0.2819, 0.5361, 0.5514], ["O", 0.7411, 0.7251, 0.29], ["O", 0.3963, 0.2694, 0.8162], ["O", 0.681, 0.1803, 0.0727], ["O", 0.6108, 0.0112, 0.3931], ["O", 0.4967, 0.5947, 0.5654], ["Ge", 0.5418, 0.9156, 0.4687], ["Ge", 0.6034, 0.6794, 0.5381], ["Ge", 0.0278, 0.7298, 0.6247], ["O", 0.9072, 0.8647, 0.8381], ["O", 0.07, 0.189, 0.2503], ["O", 0.4095, 0.9371, 0.4357], ["O", 0.7877, 0.6429, 0.8606], ["O", 0.1509, 0.1211, 0.6304], ["O", 0.8179, 0.3025, 0.9234], ["Ge", 0.8829, 0.5833, 0.7748], ["Ge", 0.2113, 0.6338, 0.4816], ["Ge", 0.2613, 0.5531, 0.9986], ["In", 0.9067, 0.4367, 0.2352], ["O", 0.0014, 0.058, 0.4692], ["O", 0.7797, 0.3636, 0.5202], ["O", 0.2634, 0.3166, 0.2296], ["O", 0.9982, 0.8456, 0.5546], ["O", 0.4527, 0.2445, 0.2117], ["O", 0.6807, 0.5358, 0.0261], ["O", 0.3083, 0.4967, 0.1415], ["O", 0.4063, 0.0377, 0.8317], ["O", 0.9089, 0.6735, 0.6706], ["O", 0.8892, 0.1795, 0.0937], ["O", 0.6523, 0.2796, 0.346], ["Ge", 0.7774, 0.2746, 0.4087], ["Ge", 0.2054, 0.2, 0.2831], ["Ge", 0.7506, 0.599, 0.35], ["Ge", 0.3839, 0.1358, 0.1468], ["O", 0.2862, 0.7534, 0.4851], ["O", 0.9082, 0.5932, 0.0557], ["O", 0.8202, 0.9259, 0.4422], ["O", 0.2037, 0.6135, 0.8748], ["O", 0.2788, 0.8425, 0.8548], ["O", 0.9964, 0.3705, 0.1178], ["O", 0.8821, 0.3002, 0.3211], ["Ge", 0.5468, 0.9347, 0.0991], ["Ge", 0.3013, 0.89, 0.5123], ["O", 0.7443, 0.7496, 0.0614], ["O", 0.9138, 0.9352, 0.0657], ["Ge", 0.6035, 0.8605, 0.7075], ["O", 0.0064, 0.1982, 0.8273], ["Ge", 0.8284, 0.9624, 0.781], ["Ge", 0.3826, 0.5733, 0.643], ["O", 0.3233, 0.9274, 0.6466], ["O", 0.4119, 0.4767, 0.7383], ["O", 0.3061, 0.4307, 0.9443], ["O", 0.5516, 0.6679, 0.145]]}, "run_times": ["r²SCAN and HSE06 on the channel's crystal in our DFT code (8 atoms): 85 s on 16 vCPUs (Intel Xeon).", "melt, quench and vibrations of the glass with PET-MAD, 6 runs (115 atoms): 875 to 4,370 s each on 4 vCPUs (AMD EPYC, Intel Xeon).", "r²SCAN relaxation of the glass in our DFT code, 6 runs (115 atoms): 143 to 921 s each on 16 vCPUs (AMD EPYC, Intel Xeon).", "levels of the glass in our DFT code, once with HSE06 and twice with dielectric-dependent PBE0, 6 runs (115 atoms): 534 to 955 s each on 16 vCPUs (AMD EPYC, Intel Xeon).", "melt and quench of the insulator on the channel with PET-MAD, 10 runs (233 atoms): 832 to 1,341 s each on 16 vCPUs (AMD EPYC, Intel Xeon).", "r²SCAN relaxation of the stack in our DFT code, 10 runs (233 atoms): 201 to 411 s each on 16 vCPUs (AMD EPYC, Intel Xeon)."]}